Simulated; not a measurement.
{"material": "amorphous SiO₂/largely crystalline HfO₂ with an oxide layer of 50% In and 50% Nd", "family": "dipole layers between amorphous silica and largely crystalline hafnia", "design": {"dopant": "Nd", "codopant": "In", "share": 50}, "added_cations_1e14_per_cm2": {"In": 3.63, "Nd": 3.63}, "method": "Learned potentials made this structure. NEP89 quenched the two films, and PET-MAD relaxed them, and then, with every mass set to 25 u, melted the middle of the stack at 5000 K, held it at 3200 K for 4.5 ps, cooled it to 1400 K in 9 ps and then to 100 K, and relaxed it. r²SCAN in our DFT code at 500 eV (PAW, Γ point, dipole correction) then relaxed it for up to 12 steps, towards 0.12 eV/Å. Atoms tagged 0 stayed where the potentials put them, and those tagged 2 moved as one body. The undoped stacks' and crystalline oxides' values were calculated beforehand in our DFT code, with the same PAW files. A threshold shift is the vacuum step of a blank, which is the same stack with a layer of HfO₂, less this stack's. The learned potential is poor for open 4f shells, so it melted La in place of Nd, and only the DFT relaxation tells the two apart. There Nd is trivalent, with its 4f electrons held in the core, so their levels are left out of the gap.", "check_against_measurements": "This method missed its check: for six elements, differences between mean shifts were 0.32 V off, where 0.25 was allowed and predicting no change gives 0.44. That supports a large change's direction, and not its size. The other quantities are unchecked. No measured shift was compared for In. No measured shift was compared for Nd.", "limits": "There is no silicon channel, gate metal or fixed charge, and the layer was put at the interface by hand. The potentials have no explicit long-range electrostatics. PET-MAD's energies favour large dipoles more than r²SCAN's do, so it probably exaggerates differences between layers. The slab's free faces can set its gap. The melt's height is fixed by an assumed volume for each oxide, which the added thickness mostly repeats.", "note": "This is one small glass. Its step scatters from glass to glass by 0.6 to 1.2 V, depending on the layer, so only the mean of many is a prediction. A state's shares are as our DFT code divides it among the atoms, and another division would give other shares.", "caution": "Some of these results are doubtful; see the notes after them.", "zero_of_the_shifts": "The blank only adds HfO₂ to HfO₂, which should shift nothing, yet its vacuum step lies 0.26 ± 0.05 V from that of the stack with no layer, for an unknown cause. So the zero of these shifts is unsure by about that much, and those from the blank were mostly more negative than the measured ones.", "threshold_shift_of_all_cells_V": {"mean": -0.443, "standard_error": 0.072, "cells": 127, "mean_from_the_stack_with_no_layer": -0.181}, "r2SCAN": {"vacuum_step_hafnia_less_silica_eV": -0.479, "slab_gap_eV": 3.039, "highest_filled_state_shares": {"O": 0.94, "Si": 0.0, "Hf": 0.02, "In": 0.02, "Nd": 0.01}, "lowest_empty_state_shares": {"O": 0.53, "Si": 0.02, "Hf": 0.05, "In": 0.36, "Nd": 0.03}, "threshold_shift_V": -0.497, "largest_force_left_eV_per_angstrom": 0.284, "dopants": {"In": {"effective_coordination_number": 4.44, "oxygen_bond_angstrom": 2.125, "share_of_its_oxygens_on_Si": 0.18, "share_of_its_oxygens_on_Hf": 0.71}, "Nd": {"effective_coordination_number": 5.88, "oxygen_bond_angstrom": 2.401, "share_of_its_oxygens_on_Si": 0.25, "share_of_its_oxygens_on_Hf": 0.65}}, "Si_O_Si_bridges": 45, "oxygens_on_one_Si": 6, "O_O_bonds": 0}, "structure_from_the_learned_potentials": {"cell_angstrom": [10.5, 10.5, 29.0], "elements": "O O O O O O Si O Si Si Si O O O O O Si Si Si O O O O O O Si Si Si O O O Si O O O O Si O O O O Si O O O O Si Si O O Si Si O O Si O O O O O Si Si Si Si O O O Si O O O Si O O Hf O O Hf O Hf O O O Hf O Hf O O O O Hf O Hf Hf Hf Hf O O O O O O Hf O O O Hf O Hf O O O O Hf O O Hf Hf O O O Hf O O Hf O Hf O O O Hf Hf O O O Hf Hf O O O O Hf O O In Nd O In O Nd Nd O O O O In O Nd O O O O In O", "tags": "10111001101101000101001001100010000101111001000010001111001111100101010121112212222122111221211121121122211112112222121221122112211122122111222111111111111111111111", "positions_angstrom": [[7.959, 2.785, 9.567], [5.072, 6.774, 6.405], [5.125, 6.696, 9.932], [7.426, 5.502, 9.448], [1.405, 8.367, 11.789], [7.881, 7.636, 6.068], [1.552, 8.604, 6.41], [7.296, 9.774, 12.462], [4.024, 5.569, 9.76], [4.148, 9.952, 6.243], [8.286, 0.298, 11.756], [2.822, 6.045, 10.758], [2.979, 3.093, 6.312], [3.688, 2.198, 11.964], [3.766, 5.393, 8.135], [9.77, 1.144, 8.5], [4.413, 2.364, 6.544], [7.002, 8.151, 12.523], [8.202, 1.289, 8.904], [4.51, 4.162, 10.448], [1.189, 4.68, 7.894], [5.832, 3.13, 6.236], [1.824, 0.465, 11.96], [2.469, 7.542, 7.275], [9.342, 5.638, 5.347], [1.453, 6.843, 11.202], [3.459, 0.602, 11.783], [9.357, 4.074, 5.794], [6.7, 7.83, 8.26], [0.802, 9.751, 7.274], [0.748, 6.844, 9.755], [0.252, 5.694, 8.755], [4.373, 0.968, 5.696], [9.897, 6.681, 7.755], [2.63, 5.498, 5.812], [7.223, 7.711, 10.938], [3.447, 0.871, 8.697], [8.203, 1.782, 12.423], [0.688, 9.846, 9.824], [6.037, 3.272, 12.549], [8.328, 4.281, 11.626], [7.42, 2.819, 6.516], [1.883, 1.278, 8.514], [3.656, 4.373, 13.04], [0.444, 3.66, 5.706], [4.423, 2.023, 8.132], [1.805, 4.212, 6.437], [0.62, 0.262, 8.513], [8.054, 7.357, 13.411], [3.784, 10.035, 7.836], [9.432, 7.019, 6.215], [6.34, 7.835, 6.682], [6.027, 6.683, 18.32], [9.92, 4.627, 9.666], [6.686, 6.95, 9.637], [0.771, 5.889, 12.295], [8.34, 2.939, 5.108], [7.462, 1.465, 7.449], [5.414, 8.014, 13.003], [3.797, 0.375, 10.215], [4.573, 3.598, 11.983], [8.36, 4.29, 10.0], [4.77, 9.155, 14.025], [3.541, 6.37, 6.86], [8.438, 3.956, 7.192], [7.89, 0.291, 10.132], [2.795, 9.296, 5.538], [7.671, 3.304, 12.771], [5.598, 9.187, 6.118], [9.819, 10.245, 11.972], [0.24, 7.899, 5.671], [0.775, 9.825, 11.422], [7.756, 3.095, 21.874], [6.356, 1.22, 20.066], [2.235, 6.559, 19.734], [3.645, 3.117, 18.257], [7.756, 10.096, 21.875], [3.917, 1.341, 22.371], [4.601, 1.127, 16.566], [1.252, 6.59, 23.466], [7.8, 1.343, 23.832], [10.284, 6.592, 22.073], [10.283, 3.092, 22.075], [7.485, 2.995, 19.825], [2.547, 4.841, 23.843], [1.252, 3.09, 23.467], [1.163, 8.375, 19.685], [2.288, 1.832, 15.318], [6.118, 2.919, 18.3], [7.799, 4.843, 23.83], [6.507, 3.09, 23.461], [3.651, 8.255, 20.252], [9.17, 4.841, 22.359], [2.232, 3.139, 19.721], [5.094, 4.793, 18.407], [7.608, 10.074, 19.754], [0.106, 1.341, 23.887], [6.873, 2.086, 15.401], [2.491, 4.588, 15.84], [5.36, 1.34, 23.892], [8.916, 1.331, 20.162], [0.378, 3.74, 13.973], [1.253, 10.09, 23.467], [0.105, 4.842, 23.889], [2.506, 6.594, 21.885], [3.656, 4.946, 20.109], [10.073, 4.849, 18.532], [8.742, 3.128, 18.23], [4.854, 1.354, 18.636], [10.282, 10.09, 22.076], [1.085, 1.356, 19.8], [0.55, 7.483, 15.615], [5.03, 10.091, 22.08], [6.506, 6.59, 23.46], [2.547, 1.344, 23.844], [5.359, 8.34, 23.892], [4.927, 8.332, 18.702], [9.17, 1.341, 22.359], [3.586, 1.343, 20.224], [2.505, 3.095, 21.884], [7.757, 6.594, 21.874], [7.527, 6.629, 19.77], [5.808, 4.623, 16.477], [2.547, 8.343, 23.841], [3.919, 8.34, 22.37], [8.86, 8.381, 20.144], [0.857, 3.171, 15.862], [5.359, 4.84, 23.892], [7.799, 8.342, 23.829], [8.718, 10.338, 17.988], [2.147, 10.11, 19.735], [10.109, 1.377, 18.25], [0.105, 8.339, 23.889], [5.03, 3.09, 22.08], [8.767, 6.428, 18.205], [6.507, 10.089, 23.461], [9.17, 8.34, 22.359], [1.093, 10.362, 17.699], [6.355, 8.41, 20.104], [6.423, 4.803, 19.926], [5.031, 6.59, 22.078], [3.917, 4.84, 22.371], [2.505, 10.097, 21.885], [1.088, 4.815, 20.042], [7.869, 3.645, 16.229], [4.436, 3.191, 15.324], [0.972, 6.303, 18.083], [2.217, 6.542, 16.316], [6.133, 10.007, 18.136], [9.694, 6.031, 14.214], [10.149, 8.32, 17.794], [3.516, 6.795, 18.001], [3.577, 9.973, 18.292], [4.246, 10.316, 12.924], [8.903, 4.82, 20.244], [2.764, 0.03, 16.263], [10.005, 1.783, 16.292], [1.491, 3.667, 12.242], [8.05, 4.088, 14.11], [6.039, 9.491, 14.934], [9.77, 4.67, 16.337], [0.892, 3.199, 18.04], [6.657, 0.32, 16.267], [3.477, 8.899, 15.032]]}, "structure_after_r2SCAN": {"cell_angstrom": [10.5, 10.5, 29.0], "elements": "O O O O O O Si O Si Si Si O O O O O Si Si Si O O O O O O Si Si Si O O O Si O O O O Si O O O O Si O O O O Si Si O O Si Si O O Si O O O O O Si Si Si Si O O O Si O O O Si O O Hf O O Hf O Hf O O O Hf O Hf O O O O Hf O Hf Hf Hf Hf O O O O O O Hf O O O Hf O Hf O O O O Hf O O Hf Hf O O O Hf O O Hf O Hf O O O Hf Hf O O O Hf Hf O O O O Hf O O In Nd O In O Nd Nd O O O O In O Nd O O O O In O", "tags": "10111001101101000101001001100010000101111001000010001111001111100101010121112212222122111221211121121122211112112222121221122112211122122111222111111111111111111111", "positions_angstrom": [[7.958, 2.784, 9.53], [5.072, 6.774, 6.405], [5.079, 6.699, 9.923], [7.352, 5.474, 9.394], [1.539, 8.354, 11.711], [7.881, 7.636, 6.068], [1.552, 8.604, 6.41], [7.241, 9.74, 12.447], [4.019, 5.526, 9.766], [4.148, 9.952, 6.243], [8.31, 0.177, 11.717], [2.815, 5.918, 10.828], [2.979, 3.093, 6.312], [3.573, 2.236, 11.933], [3.766, 5.393, 8.135], [9.77, 1.144, 8.5], [4.413, 2.364, 6.544], [6.867, 8.126, 12.441], [8.202, 1.289, 8.904], [4.522, 4.107, 10.364], [1.189, 4.68, 7.894], [5.832, 3.13, 6.236], [1.768, 0.424, 11.939], [2.469, 7.542, 7.275], [9.342, 5.638, 5.347], [1.472, 6.828, 11.183], [3.376, 0.625, 11.768], [9.357, 4.074, 5.794], [6.7, 7.83, 8.26], [0.802, 9.751, 7.274], [0.825, 6.835, 9.714], [0.252, 5.694, 8.755], [4.373, 0.968, 5.696], [9.897, 6.681, 7.755], [2.63, 5.498, 5.812], [7.228, 7.712, 10.876], [3.447, 0.871, 8.697], [8.388, 1.666, 12.354], [0.686, 9.821, 9.795], [6.16, 2.799, 11.995], [8.293, 4.269, 11.56], [7.42, 2.819, 6.516], [1.883, 1.278, 8.514], [4.19, 4.288, 13.081], [0.444, 3.66, 5.706], [4.423, 2.023, 8.132], [1.805, 4.212, 6.437], [0.62, 0.262, 8.513], [7.798, 7.268, 13.387], [3.784, 10.035, 7.836], [9.432, 7.019, 6.215], [6.34, 7.835, 6.682], [5.709, 6.495, 17.865], [9.872, 4.67, 9.621], [6.644, 6.93, 9.617], [0.708, 5.96, 12.287], [8.34, 2.939, 5.108], [7.462, 1.465, 7.449], [5.233, 8.011, 12.698], [3.786, 0.396, 10.214], [4.728, 3.445, 11.846], [8.335, 4.298, 9.945], [4.572, 9.01, 13.837], [3.541, 6.37, 6.86], [8.438, 3.956, 7.192], [7.899, 0.252, 10.098], [2.795, 9.296, 5.538], [7.663, 3.117, 12.555], [5.598, 9.187, 6.118], [9.786, 9.991, 11.935], [0.24, 7.899, 5.671], [0.779, 9.76, 11.392], [7.401, 2.868, 21.381], [6.01, 1.023, 19.627], [1.891, 6.329, 19.252], [3.279, 2.951, 17.686], [7.4, 9.869, 21.381], [3.562, 1.115, 21.878], [4.291, 0.827, 16.144], [0.897, 6.364, 22.973], [7.445, 1.117, 23.338], [9.929, 6.366, 21.579], [9.928, 2.865, 21.581], [7.124, 2.794, 19.353], [2.192, 4.614, 23.349], [0.897, 2.864, 22.974], [0.806, 8.136, 19.17], [1.969, 1.68, 14.923], [5.748, 2.712, 17.841], [7.444, 4.616, 23.336], [6.152, 2.863, 22.968], [3.297, 8.007, 19.754], [8.814, 4.615, 21.865], [1.888, 2.908, 19.21], [4.731, 4.647, 17.99], [7.233, 9.847, 19.289], [-0.249, 1.114, 23.394], [6.476, 1.902, 15.066], [2.064, 4.449, 14.957], [5.005, 1.113, 23.399], [8.57, 1.082, 19.638], [-0.073, 3.49, 13.529], [0.898, 9.863, 22.974], [-0.25, 4.615, 23.395], [2.151, 6.368, 21.392], [3.305, 4.705, 19.644], [9.745, 4.641, 18.049], [8.383, 2.916, 17.755], [4.531, 1.117, 18.174], [9.927, 9.864, 21.582], [0.726, 1.137, 19.331], [0.192, 7.292, 15.222], [4.675, 9.864, 21.586], [6.151, 6.363, 22.967], [2.192, 1.117, 23.35], [5.004, 8.113, 23.399], [4.592, 8.127, 18.223], [8.815, 1.114, 21.866], [3.223, 1.136, 19.712], [2.15, 2.869, 21.39], [7.402, 6.368, 21.38], [7.203, 6.428, 19.285], [5.451, 4.498, 16.096], [2.192, 8.116, 23.347], [3.564, 8.114, 21.876], [8.516, 8.183, 19.63], [0.369, 2.887, 15.361], [5.004, 4.614, 23.398], [7.444, 8.116, 23.335], [8.287, 10.108, 17.413], [1.774, 9.88, 19.259], [9.753, 1.143, 17.786], [-0.25, 8.113, 23.396], [4.675, 2.864, 21.586], [8.449, 6.227, 17.727], [6.152, 9.863, 22.968], [8.815, 8.114, 21.865], [0.69, 10.141, 17.248], [5.993, 8.191, 19.652], [6.083, 4.604, 19.468], [4.676, 6.363, 21.584], [3.562, 4.614, 21.877], [2.15, 9.87, 21.391], [0.751, 4.578, 19.547], [7.406, 3.531, 15.899], [4.163, 2.885, 15.147], [0.663, 6.073, 17.582], [1.895, 6.334, 15.815], [5.746, 9.827, 17.756], [9.386, 5.785, 13.87], [9.831, 8.084, 17.324], [3.207, 6.484, 17.515], [3.179, 9.714, 17.813], [4.19, 10.374, 12.92], [8.56, 4.599, 19.752], [2.42, -0.169, 15.821], [9.578, 1.502, 15.804], [1.835, 3.991, 12.632], [7.68, 3.992, 13.882], [5.791, 9.141, 14.864], [9.464, 4.46, 15.915], [0.528, 2.938, 17.545], [6.606, 0.105, 15.928], [3.189, 8.664, 14.672]]}, "notes_on_the_results": {"known_limit": "Where our DFT code holds a lanthanide's 4f shell in the core, it uses pslibrary's PAW files with an added f projector. That projector was set by agreement with VASP, so a repeat in VASP isn't wholly independent. "}, "run_times": ["melt and quench of 2 cells with the learned potential PET-MAD, 64 runs (164 atoms): 2,757 to 4,960 s each on 4 vCPUs (AMD EPYC, Intel Xeon).", "r²SCAN relaxation in our DFT code, 127 runs (164 atoms): 118 to 1,465 s each on 16 vCPUs (AMD EPYC, Intel Xeon).", "HSE06 single point in our DFT code, 4 runs (164 atoms): 840 to 1,235 s each on 16 vCPUs (Intel Xeon)."]}